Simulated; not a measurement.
{"formula": "BaAg2SiSe3S", "space_group": "P1", "property": "refractive index and optical absorption", "method": {"name": "r²SCAN+rVV10 by independent particles, moved to HSE06's gap, without excitons, local fields, phonons or spin–orbit coupling", "program": "dft", "known_error": "In our tests on 54 crystals with direct gaps over 1.2 eV, it missed the refractive index measured below the gap by 3% on average, while Abbe numbers were about a quarter too high, and absorption near the edge was often only half the measured."}, "notes": ["The onsets share the error of HSE06's gap. In our tests on 80 compounds of Cu or Ag, HSE06 missed the measured gap by 0.35 eV on average, and was usually too narrow.", "Coordinates of k are in the reciprocal axes of the conventional cell.", "The remaining notes are on the crystal's structure and ground state.", "r²SCAN+rVV10 puts Cu's and Ag's filled d levels too high, so such a compound's gap is typically 0.6 to 1.1 eV too narrow, and can close."], "caution": "Some of these results are doubtful; see the notes after them.", "values": {"refractive_index_at_long_wavelengths": 2.52, "electronic_permittivity": 6.33, "refractive_index_at_589_nm": 2.7, "refractive_index_at_589_nm_by_polarisation": {"at 46° from a": 2.58, "at 51° from b": 2.75, "at 56° from c": 2.78}, "birefringence_at_long_wavelengths": 0.155, "birefringence_at_589_nm": 0.205, "abbe_number": null, "onset_of_direct_absorption_at_1_per_μm_eV": 2.73, "onset_above_band_gap_eV": 1.34, "onset_of_direct_absorption_at_10_per_μm_eV": 3.29, "direct_absorption_at_589_nm_per_μm": 0.19, "efficiency_of_an_ideal_solar_cell_0.5_μm_thick_by_direct_absorption_percent": 7.1}, "structure": {"cell": {"a": 6.339, "b": 6.43, "c": 6.42, "alpha": 112.78, "beta": 114.26, "gamma": 101.07}, "sites": [["Ag", "1a", 0, 0, 0], ["Ag", "1a", 0.3669, 0.3692, 0.9712], ["Ba", "1a", 0.1791, 0.6934, 0.476], ["Si", "1a", 0.6983, 0.1868, 0.4789], ["Se", "1a", 0.3526, 0.8413, 0.1019], ["Se", "1a", 0.6511, 0.5294, 0.4799], ["Se", "1a", 0.7193, 0.2191, 0.8541], ["S", "1a", 0.0312, 0.1668, 0.4844]], "relaxed_in": "r²SCAN+rVV10", "starting_structure": "a calculated one from the Open Quantum Materials Database"}, "ground_state": {"method": "r²SCAN+rVV10", "program": "dft", "energy_above_hull_meV_per_atom": 8, "magnetic_order": "none"}, "notes_on_the_results": {"notes": ["Every transition is moved up by 0.52 eV, which makes the least direct gap 1.64 eV, as in HSE06. The band gap in HSE06 is 1.39 eV, and without phonons nothing is absorbed between the two.", "The transition across r²SCAN+rVV10's least direct gap, at the zone-boundary point k = (0.5, 0.5, −0.5), is weak: its Kane energy 2|p|²/m is 0.08 eV, as a mean over polarisations. The first transition at that point whose mean Kane energy is 1 eV or more lies 1.49 eV higher.", "Direct absorption that is under 1 per μm, but can still matter in a thick piece, begins at the least direct gap of 1.64 eV.", "Some polarisation reaches 1 per μm at 2.58 eV, and at 2.96 eV all of them do, a spread of 0.38 eV. The first polarisation lies at 55° from a and the last at 50° from a, 90° apart.", "Up to 9 eV, the mean ε₂, smoothed, has peaks of 9.5 at 4.9 eV and 8.6 at 6.0 eV.", "Light of 589 nm lies above the direct gap, so the index there is the real part of a complex one, which we haven't tested and which can change fast with the wavelength. The mean index rises by 0.1737 from 656 to 486 nm, for an Abbe number of 9.8, which doesn't count, since the crystal absorbs at or near those wavelengths.", "Sunlight (AM1.5G) offers 33.2 mA/cm² above the band gap of 1.39 eV, of which a film 500 nm thick on a mirror, with no reflection at its front, absorbs 7.3 by direct transitions. With only the radiative loss of a perfect absorber with that gap, a film's efficiency would be 7.1%."]}, "run_times": {"this_property": ["HSE06 single point with band energies (8 atoms, 100 k-points, bands at 1 k-point): 41 s on 16 vCPUs (AMD EPYC).", "r²SCAN+rVV10 single point with independent-particle optics, 2 runs (8 atoms, 180 k-points): 31 s (1 k-point for the optics, 18 empty bands) and 2.8 min (42 empty bands) on 16 vCPUs (AMD EPYC).", "Together these used 65 vCPU-minutes."]}}